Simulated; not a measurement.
{"formula": "Pb2PtO4", "space_group": "Pbam", "property": "band gap", "method": {"name": "HSE06, without phonons or spin–orbit coupling, but for the values that name the coupling", "program": "dft", "known_error": "We have no test on such crystals, and in our tests on nine compounds of Pd, Pt or Ir without moments, none an oxide, fluoride or chloride, HSE06 missed the measured gap by 0.3 eV on average, either way."}, "notes": ["The change that spin–orbit coupling makes to the gap is from HSE06 made self-consistent with it.", "Coordinates of k are in the reciprocal axes of the conventional cell."], "caution": "The crystal's structure or ground state is in some doubt; see the notes after the results.", "values": {"band_gap_eV": 1.4, "gap_type": "indirect", "valence_top_at": "zone-boundary point k = (0.5, 0.5, 0)", "conduction_bottom_at": "Γ", "least_direct_gap_eV": 1.55, "least_direct_gap_at": "Γ", "band_gap_with_spin_orbit_eV": 1.39, "least_direct_gap_with_spin_orbit_eV": 1.56}, "structure": {"cell": {"a": 8.065, "b": 9.086, "c": 6.311}, "sites": [["Pb", "4g", 0.114, 0.3277, 0], ["Pb", "4h", 0.1419, 0.6542, 0.5], ["Pt", "4e", 0, 0, 0.2508], ["O", "4g", 0.1058, 0.8948, 0], ["O", "4h", 0.124, 0.91, 0.5], ["O", "8i", 0.1675, 0.1649, 0.2498]], "relaxed_in": "r²SCAN", "starting_structure": "a measured one from the Crystallography Open Database"}, "ground_state": {"method": "r²SCAN", "program": "dft", "energy_above_hull_meV_per_atom": 5, "band_gap_eV": 0.71, "band_gap_with_spin_orbit_eV": 0.7, "magnetic_order": "none"}, "notes_on_the_results": {"notes": ["The coupling changes the ground state's gap by at most a third, and on average narrows its direct gaps by under a third of the least one, so the bands are taken not to be inverted by it.", "The remaining notes are on the crystal's structure and ground state.", "The ground state's band edges weren't searched for again with spin–orbit coupling, so its gap with that may be too wide."]}, "run_times": {"this_property": ["HSE06 single point with band energies (28 atoms, 54 k-points, bands at 6 k-points): 47 s on 32 vCPUs (AMD EPYC).", "HSE06 single point with band energies, 2 runs (28 atoms): 31 s (12 k-points, bands at 6 k-points) and 36 s (24 k-points, bands at 4 k-points) on 16 vCPUs (AMD EPYC).", "HSE06+SOC single point with band energies (28 atoms, 24 k-points, bands at 1 k-point): 2.8 min on 32 vCPUs (AMD EPYC).", "Together these used 2.2 vCPU-hours."]}}